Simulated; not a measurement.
{"formula": "Sc4CoIr2Zn", "space_group": "R-3m", "property": "plasma frequency and Fermi velocity", "method": {"name": "r²SCAN", "program": "The DFT code and BoltzTraP2 26.3.1", "known_error": "In our tests on 28 metals, its plasma frequencies missed the measured ones by 13% in the median and were mostly too high, most of all in the magnets Fe and FeSn, at 1.7 and 2.6 times the measured."}, "notes": ["BoltzTraP2 interpolated the bands from 1456 irreducible k-points. The sums over the Fermi surface are at 300 K, without spin–orbit coupling. The plasma frequency is Drude's, unscreened. All electrons are taken to have one mean free path λ, which isn't calculated. Correlations that make electrons heavier are left out.", "These are the figures of the magnetic order that is given, and can change much with that order.", "The remaining notes are on the crystal's structure and ground state.", "r²SCAN puts the magnetic metals Cr, Fe and Co too low in energy beside many of their compounds, so one that has been made can seem unstable, most of all where that element is among its competing phases.", "r²SCAN can give a metal moments that are too large, or that the real one lacks, and can choose the wrong order."], "structure": {"cell": {"a": 4.559, "c": 22.362}, "sites": [["Sc", "6c", 0, 0, 0.1221], ["Sc", "6c", 0, 0, 0.3726], ["Co", "3a", 0, 0, 0], ["Ir", "6c", 0, 0, 0.2493], ["Zn", "3b", 0, 0, 0.5]], "relaxed_in": "r²SCAN", "starting_structure": "a calculated one from the Alexandria database"}, "values": {"plasma_frequency_eV": 2.69, "rms_fermi_velocity_1e5_m_per_s": 3.56, "resistivity_times_mean_free_path_1e-16_ohm_m2": 26.9, "lowest_plasma_frequency_eV": 1.73, "highest_plasma_frequency_eV": 3.06, "resistivity_times_mean_free_path_along_best_axis_1e-16_ohm_m2": 21.3, "resistivity_times_mean_free_path_along_worst_axis_1e-16_ohm_m2": 56.3}, "ground_state": {"method": "r²SCAN", "program": "dft", "energy_above_hull_meV_per_atom": 8, "magnetic_order": "antiferromagnetic"}, "notes_on_the_results": {"notes": ["The plasma frequency is 3.06 eV in the ab plane and 1.73 along c, with a root mean square of 2.69. On their own k-mesh, these sums have 0.37 states per eV and atom at the Fermi level.", "The resistivity times λ is 21.3 × 10⁻¹⁶ Ω m² in the ab plane and 56.3 along c, with a harmonic mean of 26.9."]}, "run_times": {"this_property": ["r²SCAN single point with band energies, 12 runs (16 atoms, 432 k-points, spin-polarised): from 29 s (bands at 42 k-points) to 2.0 min (bands at 320 k-points) on 16 vCPUs (AMD EPYC), summing to 13 min.", "BoltzTraP2, band interpolation and Boltzmann transport, 5 runs (16 atoms, 14 bands): from 4 s (42 irreducible k-points) to 26 s (1,456 irreducible k-points) on 4 vCPUs (AMD EPYC), summing to 49 s.", "Together these used 3.6 vCPU-hours."]}}